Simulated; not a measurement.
{"formula": "PtS2", "space_group": "P-3m1", "property": "point defect", "of": {"defect": "interstitial H"}, "method": {"name": "r²SCAN+rVV10 supercell at one k-point, searched from several starting structures in PBEsol, corrected for its size, and set against HSE06's band edges", "program": "VASP 6.6.1, with our DFT code for the band edges and the permittivity, and pydefect 0.10.1 for the correction", "known_error": "Hydrogen's levels were 0.07 eV from measured ones on average in eight semiconductors; formation energies were 0.5 eV off for Schottky and Frenkel pairs, nearly all in halides, and a like calculation of neutral oxygen vacancies was 0.8 eV off."}, "notes": ["Charges from +1 to −1 were calculated, in a supercell of 54 atoms whose images lie 10.7 Å apart. There, at one mean-value k-point, away from Γ, VASP relaxed eleven defect structures with PBEsol, and then, with r²SCAN+rVV10, the best at each charge that the defect held. A relaxation stops, often at its first step in the second functional, once it is predicted to gain under 4 meV more in the first or 8 meV in the second, and that gain is counted. One that runs out of steps may have up to 50 meV left. The size correction (after Kumagai and Oba) uses a static permittivity of 9.9 to 19.4 by axis.", "H₂ is taken as no richer than at 1000 K and 1 bar, and all else is at 0 K. Steam and hydrogen's other gaseous compounds are counted only as solids at 0 K, so in a crystal that hydrogen reduces easily the true formation energy is higher.", "Only the nearest neighbours are listed, so longer bonds may be left out."], "caution": "The crystal's structure or ground state is in some doubt; see the notes after the results.", "structure": {"cell": {"a": 3.552, "c": 5.127}, "sites": [["Pt", "1a", 0, 0, 0], ["S", "2d", "1/3", "2/3", 0.2391]], "relaxed_in": "r²SCAN+rVV10", "starting_structure": "a measured one from the Crystallography Open Database"}, "values": {"host_band_gap_eV": 1.22, "stable_charges": [1, -1], "further_charges_may_be_stable": true, "transition_levels": [{"charges": "+1/-1", "above_valence_band_eV": 0.84, "below_conduction_band_eV": 0.38}], "formation_energy_with_fermi_level_at_valence_band_top_eV": {"+1": 0.85, "0": 1.75, "-1": 2.52}, "formation_energy_with_fermi_level_in_mid_gap_eV": 1.46, "growth_for_these_energies": {"favours_the_defect": "most", "chemical_potentials_from_elements_at_0_K_eV": {"H": -0.71}, "in_equilibrium_with": ["H₂ gas at 1000 K and 1 bar"]}, "capture_of_a_carrier": {"charge_before": -1, "captures": "hole", "zero_phonon_line_eV": 0.77, "relaxation_energy_eV": 0.15, "mean_phonon_energy_meV": 125, "huang_rhys_factor": null, "classical_barrier_to_nonradiative_capture_eV": 0.63, "emission_peak_if_radiative_eV": 0.62, "emission_width_at_300_K_eV": 0.33}}, "ground_state": {"method": "r²SCAN+rVV10", "program": "our DFT code", "energy_above_hull_meV_per_atom": 0, "magnetic_order": "none"}, "notes_on_the_results": {"notes": ["Aligned by the mean electrostatic potential, HSE06's valence-band top lies 0.21 eV below r²SCAN+rVV10's, and its conduction-band bottom 0.23 eV above r²SCAN+rVV10's, whose gap is 0.77 eV with the supercell's settings. These values leave out spin–orbit coupling, which widens the ground state's gap by 0.05 eV. Unless it is said below, a deep level stays put while those edges move, so its depth changes by that edge's shift.", "The level (+1/−1) takes more than one electron at once, but there the charge 0 lies 0.07 eV higher, so near that a negative U isn't shown.", "At a charge of +1, it has 1 S at 1.36 Å. At a charge of −1, it has 1 S at 1.53 Å and 1 Pt at 1.67 Å.", "At a charge of −1 the defect can capture a hole from the valence-band top, which frees 0.77 eV. The atoms then move, by 1.3 amu^½ Å in mass-weighted distance, and give 0.15 eV to phonons, so the emission peaks at 0.62 eV. By the forces that set off that motion, the phonons' mean energy is 125 meV, and so the Huang–Rhys factor is 1.2. That makes the band 0.33 eV wide at half its height in the cold, and 0.33 eV at 300 K. The two states' parabolas cross 0.63 eV up, which is the classical barrier to capture without light. Any error in HSE06's gap passes into these energies. This capture is at the level (0/−1), 0.77 eV above the valence-band top and 0.45 eV below the conduction-band bottom. That isn't among the levels above, since the state at a charge of 0 misses being stable by 0.07 eV where it comes nearest. In that state, with one unpaired electron and 71% of the atoms' spin on one Pt and two S, it has 1 S at 1.42 Å. Stiff modes rule the phonons' mean energy, and far softer ones the atoms' motion, so that Huang–Rhys factor can't be trusted. In our tests in GaN, this method's emission peaks were 0.15 to 0.9 eV too low.", "The remaining notes are on the crystal's structure and ground state.", "At its size, the gap in r²SCAN+rVV10 is typically 20 to 40% too narrow, by our tests, and can be under half the real one."]}, "run_times": {"this_property": ["Our DFT code, r²SCAN single point, 2 runs (3 atoms): 2 s (240 k-points) and 7 s (864 k-points) on 4 vCPUs (Intel Xeon).", "Our DFT code, r²SCAN single point with band energies, 4 runs (3 atoms): from 2 s (384 k-points, bands at 4 k-points) to 11 s (450 k-points, bands at 232 k-points) on 4 vCPUs, summing to 23 s.", "Our DFT code, HSE06 single point with band energies (3 atoms, 288 k-points, bands at 3 k-points): 16 s on 16 vCPUs (AMD EPYC).", "Our DFT code, HSE06 single point (3 atoms, 288 k-points): 7 s on 16 vCPUs (AMD EPYC).", "Our DFT code, r²SCAN DFPT Γ-point phonons, permittivity and Born charges with their ground state (3 atoms, 450 k-points, 576-point k-mesh for the field's response in a reduced basis): 79 s on 4 vCPUs (AMD EPYC).", "pydefect, finite-size charge corrections, 12 runs: 2 to 3 s each on 4 vCPUs, summing to 27 s.", "Its runs, timed or not, include those on the perfect crystal, and any on an element, but not those behind its hull of competing phases."]}}